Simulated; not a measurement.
{"formula": "PtS", "space_group": "P4_2/m", "property": "point defect", "of": {"defect": "P on S's site"}, "method": {"name": "HSE06 supercell at one k-point, with the atoms held where r²SCAN left them after a search in PBEsol, and corrected for its size", "program": "VASP 6.6.1, with our DFT code for the band gap and the permittivities, and pydefect 0.10.1 for the correction", "known_error": "Only two deep acceptors' levels were checked, which were 0.06 and 0.13 eV deeper than measured."}, "notes": ["Only the nearest neighbours are listed, so longer bonds may be left out.", "The remaining notes are on the crystal's structure and ground state.", "A real form can lie above another if it is made at high pressure or temperature. DFT can also misrank two forms, as r²SCAN puts rutile above anatase, and hcp Co above bcc."], "caution": "Some of these results are doubtful; see the notes after them.", "structure": {"cell": {"a": 6.45, "c": 6.616}, "sites": [["Pt", "2c", 0, 0.5, 0], ["Pt", "2e", 0, 0, 0.25], ["Pt", "4j", 0.4709, 0.2556, 0], ["S", "8k", 0.1937, 0.3072, 0.2269]], "relaxed_in": "r²SCAN", "starting_structure": "a calculated one from the Materials Project"}, "values": {"host_band_gap_eV": 1.25, "stable_charges": [0, -1], "transition_levels": [{"charges": "0/-1", "above_valence_band_eV": null, "below_conduction_band_eV": null}]}, "ground_state": {"method": "r²SCAN", "program": "our DFT code", "energy_above_hull_meV_per_atom": 36, "magnetic_order": "none"}, "notes_on_the_results": {"notes": ["Charges from +1 to −1 were calculated, in a supercell of 64 atoms whose images lie 11.3 Å apart. There, at one mean-value k-point, away from Γ, VASP relaxed six defect structures with PBEsol, and then, with r²SCAN, the best at each charge that the defect held. A relaxation stops, often at its first step in the second functional, once it is predicted to gain under 4 meV more in the first or 8 meV in the second, and that gain is counted. One that runs out of steps may have up to 50 meV left. The size correction (after Kumagai and Oba) uses a static permittivity of 15.3 to 15.9 by axis, from our DFT code's perturbation theory with r²SCAN. That functional gives this crystal a direct gap of only 0.54 eV, so the permittivity is a rough one, from a coarse k-mesh that avoids the points of high symmetry.", "VASP then ran HSE06 on two of the defect's structures and on the perfect cell, with the atoms held. Those are the states that were stable in r²SCAN or might become so, and the hybrid hasn't tested any other charge. The valence-band top is the perfect cell's highest level, moved by r²SCAN's step from its k-point to the true top, and the gap of 1.3 eV is HSE06's by our DFT code. These values leave out spin–orbit coupling, which narrows the ground state's gap by 0.07 eV.", "A carrier that is widely spread in r²SCAN isn't shown to be localised in the hybrid. In so small a cell its exchange with itself and the size correction then make its level too deep, so that isn't settled. In our tests such acceptors came out 0.15 to 0.35 eV deeper than measured.", "As the Fermi level rises through the gap, the defect's charge goes from 0 to −1. (0/−1) isn't settled, and came out 0.31 eV above the valence-band top and 0.94 eV below the conduction-band bottom. No positive state was found to be stable in the gap.", "Counting from the valence-band top, the study from r²SCAN's energies, in the same gap, has (0/−1) shallow, about 0.056 eV from the valence-band top by a hydrogen-like model.", "At a charge of −1, it has 4 Pt at 2.29 to 2.33 Å, where S had 4 Pt at 2.32 to 2.36 Å. At a charge of 0, with one unpaired electron and 91% of the atoms' spin on four Pt, it has 4 Pt at 2.30 to 2.33 Å, where S had 4 Pt at 2.32 to 2.36 Å.", "The remaining notes are on the crystal's structure and ground state.", "The crystal lies 36 meV per atom above another structure of this formula, a measured one (COD 1011334) in space group P4_2/mmc.", "In r²SCAN, a gap as narrow as this crystal's is often half the real one, or less."]}, "run_times": {"this_property": ["Our DFT code, r²SCAN single point (16 atoms, 36 k-points): 6 s on 4 vCPUs (AMD EPYC).", "Our DFT code, HSE06 single point with band energies (16 atoms, 54 k-points, bands at 5 k-points): 1.7 min on 16 vCPUs (AMD EPYC).", "Our DFT code, r²SCAN single point with band energies (16 atoms, 5×5×5 k-mesh, bands at 4 k-points): 14 s on 4 vCPUs (AMD EPYC).", "Our DFT code, r²SCAN DFPT permittivity and Born charges with their ground state (16 atoms, 32 k-points): 2.5 min on 16 vCPUs (AMD EPYC).", "Our DFT code, r²SCAN DFPT Γ-point phonons with their ground state (16 atoms, 32 k-points): 10 min on 16 vCPUs (AMD EPYC).", "pydefect, finite-size charge corrections, 6 runs: 1 to 2 s each on 4 vCPUs (AMD EPYC), summing to 8 s.", "Its runs, timed or not, include those on the perfect crystal, and the semilocal search for the defect's structures."]}}